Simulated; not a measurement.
{"formula": "NdBi2O4Cl", "space_group": "P4/mmm", "property": "orbital make-up of the electronic states", "method": {"name": "r²SCAN, with Löwdin's projections of the states", "program": "our DFT code", "known_error": "In our tests on 61 crystals, our DFT code and VASP agreed within 0.05 eV on a centre and 1 point on a share nine times in ten, but another choice of orbitals often changes a share by 10 to 60% of itself, and typically moves a centre by 0.1 eV, or by 0.3 for an early metal's d and 0.7 for a metal's p."}, "notes": ["Our DFT code projects the states on free atoms' orbitals, made orthogonal by Löwdin's method, and our own script averages over energy, so counts and shares are approximate.", "A shell's centre is the mean energy of the middle 80% of its filled states, over all its element's atoms, and its marks are the means around their 10% and 90% points. Its count includes its share of the bonds, so a formally empty shell has one too.", "What a shell has below the lowest energy that is counted, as in the 2s bands of N, O and F, is left out, so its count can be short.", "Energies are from the valence-band top, and states are counted down to −12 eV, or −17 for Bi 6s. A shell may have gaps between its marks, so its centre is a mean and needn't be a level. Weight in a distant band can pull a mark far out, and the centre too.", "The shares of the highest filled and the lowest empty state are means over any states that are degenerate with them. Those within 0.3 eV can differ, since a flatter band nearby can outweigh that state.", "The rest of the states lies in shells that aren't named, such as most elements' outer s, or in no orbital, as between the atoms. Most metals' empty p shells aren't projected on, so their neighbours' counts and shares take in part of that weight.", "The d shell of Nd is wide enough to take in part of the neighbours' states, so its weight in the filled states can be too high.", "These states are calculated without spin–orbit coupling, which would split Bi 6p.", "The remaining notes are on the crystal's structure and ground state.", "Nd is calculated as trivalent, with its 4f electrons held in the core, so their moment and levels are left out. Its PAW file is pslibrary's, regenerated with an added f projector that was set by agreement with VASP.", "The gap in r²SCAN is typically 20 to 30% too narrow, by our tests.", "With spin–orbit coupling a gap in r²SCAN is usually too narrow, so it needn't be nearer the real one than the gap without.", "The ground state's values with spin–orbit coupling are our DFT code's without it, plus the changes that VASP finds in r²SCAN, since our DFT code can't add it with our PAW files that hold 4f electrons in the core."], "caution": "The crystal's structure or ground state is in some doubt; see the notes after the results.", "structure": {"cell": {"a": 3.925, "c": 9.087}, "sites": [["Nd", "1a", 0, 0, 0], ["Bi", "2h", 0.5, 0.5, 0.281], ["O", "4i", 0, 0.5, 0.1621], ["Cl", "1b", 0, 0, 0.5]], "relaxed_in": "r²SCAN", "starting_structure": "a measured one from the Crystallography Open Database"}, "values": {"filled_shells": {"Nd 5d": {"electrons_per_atom": 1.1, "centre_eV": -2.62, "lower_mark_eV": -4.3, "upper_mark_eV": -0.9}, "Bi 6s": {"electrons_per_atom": 1.7, "centre_eV": -8.18, "lower_mark_eV": -10.1, "upper_mark_eV": -1.2}, "Bi 6p": {"electrons_per_atom": 1.4, "centre_eV": -3.2, "lower_mark_eV": -4.3, "upper_mark_eV": -1.1}, "O 2p": {"electrons_per_atom": 4.9, "centre_eV": -2.0, "lower_mark_eV": -4.5, "upper_mark_eV": -0.5}, "Cl 3p": {"electrons_per_atom": 5.6, "centre_eV": -1.73, "lower_mark_eV": -3.3, "upper_mark_eV": -1.0}}, "shares_within_0.3_eV_of_the_valence_band_top_percent": {"O 2p": 66, "Cl 3p": 13, "Bi 6s": 11, "Bi 6p": 7, "Nd 5d": 1, "the rest": 2}, "shares_within_0.3_eV_of_the_conduction_band_bottom_percent": {"Bi 6p": 74, "Bi 6s": 4, "O 2p": 3, "Nd 5d": 3, "Cl 3p": 1, "the rest": 15}, "shares_of_the_highest_filled_state_percent": {"O 2p": 48, "Cl 3p": 28, "Bi 6s": 13, "Bi 6p": 10, "Nd 5d": 1, "the rest": 1}, "shares_of_the_lowest_empty_state_percent": {"Bi 6p": 78, "Bi 6s": 3, "Nd 5d": 3, "O 2p": 1, "the rest": 16}}, "ground_state": {"method": "r²SCAN", "program": "our DFT code", "energy_above_hull_meV_per_atom": 0, "magnetic_order_without_4f_moments": "none"}, "notes_on_the_results": {"notes": ["The remaining notes are on the crystal's structure and ground state.", "The ground state's band edges weren't searched for again with spin–orbit coupling, so its gap with that may be too wide."]}, "run_times": {"this_property": ["Our DFT code, r²SCAN single point with density of states (8 atoms, 147 k-points, 1,176-point k-mesh for the density of states): 8 s on 16 vCPUs (AMD EPYC)."]}}